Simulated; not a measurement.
{"formula": "LiVO3", "space_group": "C2/c", "property": "Seebeck coefficient against doping and temperature", "of": {"carriers": "electrons"}, "method": {"name": "Boltzmann equation at a constant relaxation time, on r²SCAN's bands with spin–orbit coupling", "program": "The DFT code and BoltzTraP2 26.3.1", "known_error": "In our only tests with gaps over 1 eV in r²SCAN, on three oxides and TiCoSb, whose gaps reach 2.2 eV, it fell short of all 14 measured coefficients, typically by a third."}, "notes": ["BoltzTraP2 interpolated the bands from 139 k-points that symmetry leaves distinct, and misses further points near the edges by about 3 meV.", "Each mass is that of one parabolic band with as many electrons and the same conductivity or Seebeck coefficient.", "The values without an axis are for grains of all orientations side by side. In so low a symmetry the axes are the conductivity's principal ones, which are found anew at each doping and temperature.", "While one sign of carrier conducts, the coefficient depends on how the relaxation time changes with energy, and not on its length. The second set of values has scattering in proportion to the density of states, which in doped crystals missed measurements by more, nearly always falling short, and sometimes had the wrong sign.", "Doping only moves the Fermi level in the static crystal's bands, which is crude at 10²¹ per cm³. Phonon drag and polarons are left out, and whether the crystal can be so doped or so heated isn't calculated.", "The remaining notes are on the crystal's structure and ground state.", "In a chromate or an alkali metal's vanadate, the gap in r²SCAN can be too wide, as four were by 15 to 23% in our tests."], "caution": "Some of these results are doubtful; see the notes after them.", "structure": {"cell": {"a": 10.228, "b": 8.348, "c": 5.838, "beta": 111.24}, "sites": [["Li", "4e", 0, 0.0794, 0.25], ["Li", "4e", 0, 0.7214, 0.25], ["V", "8f", 0.2149, 0.4047, 0.2357], ["O", "8f", 0.1119, 0.1116, 0.6635], ["O", "8f", 0.1475, 0.4707, 0.9224], ["O", "8f", 0.1478, 0.2266, 0.221]], "relaxed_in": "r²SCAN", "starting_structure": "a calculated one from the Materials Project"}, "values": {"net_doping_per_cm3": [1e+18, 1e+19, 1e+20, 1e+21], "seebeck_coefficient_microvolt_per_K": {"300 K": [-735, -537, -339, -148], "600 K": [-812, -613, -415, -220], "900 K": [-858, -660, -462, -266]}, "seebeck_coefficient_with_scattering_by_density_of_states_microvolt_per_K": {"300 K": [-686, -487, -290, -101], "600 K": [-772, -574, -376, -183], "900 K": [-836, -638, -440, -247]}, "seebeck_coefficient_by_axis_microvolt_per_K": {"best conducting": {"300 K": [-732, -534, -336, -144], "600 K": [-820, -622, -424, -233], "900 K": [-884, -685, -487, -294]}, "second": {"300 K": [-742, -544, -346, -155], "600 K": [-806, -608, -409, -212], "900 K": [-835, -636, -438, -239]}, "third": {"300 K": [-732, -534, -336, -145], "600 K": [-801, -602, -404, -205], "900 K": [-830, -631, -432, -232]}}, "conductivity_over_relaxation_time_1e18_per_ohm_m_s": {"300 K": [0.0044, 0.044, 0.43, 3.7], "600 K": [0.0026, 0.026, 0.26, 2.4], "900 K": [0.0019, 0.019, 0.19, 1.8]}, "conductivity_over_relaxation_time_by_axis_1e18_per_ohm_m_s": {"best conducting": {"300 K": [0.006, 0.06, 0.59, 5.0], "600 K": [0.0036, 0.036, 0.36, 3.3], "900 K": [0.0028, 0.028, 0.28, 2.7]}, "second": {"300 K": [0.0043, 0.043, 0.42, 3.8], "600 K": [0.0026, 0.026, 0.26, 2.4], "900 K": [0.0018, 0.018, 0.18, 1.6]}, "third": {"300 K": [0.0028, 0.028, 0.28, 2.4], "600 K": [0.0016, 0.016, 0.16, 1.4], "900 K": [0.0011, 0.011, 0.11, 0.98]}}, "fermi_level_above_the_conduction_band_bottom_eV": {"300 K": [-0.17, -0.11, -0.05, 0.02], "600 K": [-0.39, -0.27, -0.15, -0.03], "900 K": [-0.64, -0.46, -0.28, -0.1]}, "conductivity_mass_in_electron_masses": {"300 K": [6.5, 6.5, 6.6, 7.6], "600 K": [11, 11, 11, 12], "900 K": [15, 15, 15, 16]}, "seebeck_mass_in_electron_masses": {"300 K": [6.5, 6.5, 6.5, 6.0], "600 K": [5.9, 5.9, 5.9, 5.7], "900 K": [5.6, 5.6, 5.6, 5.5]}, "highest_power_factor_over_relaxation_time_1e10_W_per_m_K2_s": {"300 K": 8.5, "600 K": 11, "900 K": 13}, "doping_at_that_power_factor_per_cm3": {"300 K": 7e+20, "600 K": 1e+21, "900 K": 1e+21}, "seebeck_coefficient_at_that_power_factor_microvolt_per_K": {"300 K": -182, "600 K": -220, "900 K": -266}, "gap_of_these_bands_eV": 3.42}, "ground_state": {"method": "r²SCAN", "program": "dft", "energy_above_hull_meV_per_atom": 0, "magnetic_order": "none"}, "notes_on_the_results": {"notes": ["The electrons are so heavy that they may hop rather than move in bands, which the calculation assumes.", "The bands have a gap of 3.42 eV, against a gap of 3.42 eV without spin–orbit coupling.", "Within 0.3 eV of their bottom, the conduction bands have minima at a point near k = (1.07, 0, −0.22) (2 valleys), at a point near k = (0.67, 0, −0.56) (2 valleys, 0.14 eV higher), at a point near k = (0, 0.5, 0.5) (2 valleys, 0.19 eV higher) and at the zone-boundary point k = (0.5, 0.5, −0.5) (one valley, 0.26 eV higher). Here k is in the reciprocal axes of the conventional cell. Valleys with a barrier of under 15 meV between them count as one.", "The highest power factor is sought among the dopings of 10¹⁷ to 10²¹ per cm³ that give the coefficient the carriers' own sign, and leave the Fermi level within 0.5 eV of the gap. At 600 and 900 K it is still rising at one of those limits."]}, "run_times": {"this_property": ["r²SCAN+SOC single point with band energies, 2 runs (20 atoms, 36 k-points): 21 s (bands at 54 k-points) and 33 s (bands at 125 k-points) on 16 vCPUs (AMD EPYC).", "BoltzTraP2, band interpolation and Boltzmann transport (20 atoms, 20 bands, 139 irreducible k-points): 6 s on 4 vCPUs (Intel Xeon).", "BoltzTraP2, band interpolation and search for valleys (20 atoms, 20 bands, 139 irreducible k-points): 2 s on 4 vCPUs (Intel Xeon).", "Together these used 15 vCPU-minutes."]}}